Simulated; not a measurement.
{"formula": "Na2U2SiO8F2", "space_group": "I4_1/amd", "property": "effective masses", "method": {"name": "r²SCAN without spin–orbit coupling or phonons, as the bare bands' conductivity masses, averaged over each edge's carriers at 300 K", "program": "The DFT code and BoltzTraP2 26.3.1"}, "notes": ["A carrier's mass is the harmonic mean over directions.", "The distance to the next band is the least at one k-point, among the states within 0.1 eV of the edge.", "A density-of-states mass gives the effective density of states at 300 K, and can lie under the conductivity mass where a band isn't parabolic.", "Values are capped at 50 mₑ. A heavier mass is only rough, and the interpolation's noise can make it far too light.", "In reality an actinide's 5f bands are much changed by spin–orbit coupling and by correlation, which are left out, so the figures for any edge that is made of them are only a rough guide.", "The remaining notes are on the crystal's structure and ground state.", "Where empty 5f levels set the gap, that in r²SCAN can be far narrower than a hybrid functional's, and we haven't tested it against measurement.", "With spin–orbit coupling a gap in r²SCAN is usually too narrow, so it needn't be nearer the real one than the gap without."], "caution": "Some of these results are doubtful; see the notes after them.", "structure": {"origin_choice": 2, "cell": {"a": 6.96, "c": 18.433}, "sites": [["Na", "8c", 0, 0, 0], ["U", "8e", 0, 0.25, 0.2014], ["Si", "4b", 0, 0.25, 0.375], ["O", "16h", 0, 0.0108, 0.7971], ["O", "16h", 0, 0.0732, 0.4324], ["F", "8e", 0, 0.25, 0.0815]], "relaxed_in": "r²SCAN", "starting_structure": "a measured one from the Crystallography Open Database"}, "values": {"electron_mass_mₑ": 36, "electron_masses_by_direction_mₑ": {"in the ab plane": 25, "along c": "over 50"}, "electron_density_of_states_mass_mₑ": 21, "effective_density_of_conduction_states_at_300_K_per_cm3": 2.4e+21, "conduction_bottom_at": "Γ", "distance_to_the_next_conduction_band_eV": 0.0, "hole_mass_mₑ": 2.0, "hole_masses_by_direction_mₑ": {"in the ab plane": 1.7, "along c": 3.4}, "hole_density_of_states_mass_mₑ": 5.0, "effective_density_of_valence_states_at_300_K_per_cm3": 2.8e+20, "valence_top_at": "Γ", "distance_to_the_next_valence_band_eV": 0.0}, "ground_state": {"method": "r²SCAN", "program": "dft", "energy_above_hull_meV_per_atom": 0, "magnetic_order": "none"}, "notes_on_the_results": {"notes": ["Electrons, whose edge lies at Γ: 25.1 mₑ in the ab plane and 210 along c, with a harmonic mean of 35.5. Their density-of-states mass, with all bands and valleys, is 20.8 mₑ. At the edge's own wavevector, the next band lies 0.04 eV higher. Among the states within 0.1 eV of the edge, that vertical distance falls to zero.", "Two bands meet at the valence top."], "on_the_method": {"known_error": "We have no test on bands as narrow as its electrons', whose masses depend strongly on the functional, and whose real carriers often hop as small polarons."}}, "run_times": {"this_property": ["r²SCAN single point with band energies, 6 runs (30 atoms, 32 k-points): from 23 s (bands at 20 k-points) to 73 s (bands at 320 k-points) on 16 vCPUs (AMD EPYC), summing to 4.5 min.", "r²SCAN single point with band energies (30 atoms, 32 k-points, bands at 1 k-point): 16 s on 4 vCPUs (AMD EPYC).", "BoltzTraP2, band interpolation and Boltzmann transport (30 atoms, 18 bands, 374 irreducible k-points): 11 s on 4 vCPUs (Intel Xeon).", "Together these used 74 vCPU-minutes."]}}